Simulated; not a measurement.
{"formula": "HfPd5As", "space_group": "P4/mmm", "property": "plasma frequency and Fermi velocity", "method": {"name": "r²SCAN", "program": "The DFT code and BoltzTraP2 26.3.1", "known_error": "In our tests on 28 metals, its plasma frequencies missed the measured ones by 13% in the median and were mostly too high, most of all in the magnets Fe and FeSn, at 1.7 and 2.6 times the measured."}, "notes": ["BoltzTraP2 interpolated the bands from 405 irreducible k-points. The sums over the Fermi surface are at 300 K, without spin–orbit coupling. The plasma frequency is Drude's, unscreened. All electrons are taken to have one mean free path λ, which isn't calculated. Correlations that make electrons heavier are left out."], "values": {"plasma_frequency_eV": 2.97, "rms_fermi_velocity_1e5_m_per_s": 3.69, "resistivity_times_mean_free_path_1e-16_ohm_m2": 22.7, "lowest_plasma_frequency_eV": 2.97, "highest_plasma_frequency_eV": 2.98, "resistivity_times_mean_free_path_along_best_axis_1e-16_ohm_m2": 20.7, "resistivity_times_mean_free_path_along_worst_axis_1e-16_ohm_m2": 28.0}, "structure": {"cell": {"a": 4.018, "c": 7.035}, "sites": [["Hf", "1a", 0, 0, 0], ["Pd", "1c", 0.5, 0.5, 0], ["Pd", "4i", 0, 0.5, 0.2804], ["As", "1d", 0.5, 0.5, 0.5]], "relaxed_in": "r²SCAN", "starting_structure": "a calculated one from the Alexandria database"}, "ground_state": {"method": "r²SCAN", "program": "dft", "energy_above_hull_meV_per_atom": 0, "magnetic_order": "none"}, "notes_on_the_results": {"notes": ["The plasma frequency is 2.98 eV in the ab plane and 2.97 along c, with a root mean square of 2.97. On their own k-mesh, these sums have 0.40 states per eV and atom at the Fermi level.", "The resistivity times λ is 20.7 × 10⁻¹⁶ Ω m² in the ab plane and 28.0 along c, with a harmonic mean of 22.7."]}, "run_times": {"this_property": ["r²SCAN single point with band energies, 2 runs (7 atoms, 384 k-points): 16 s (bands at 75 k-points) and 18 s (bands at 175 k-points) on 4 vCPUs (AMD EPYC).", "r²SCAN single point with band energies, 3 runs (7 atoms, 384 k-points): from 9 s (bands at 405 k-points) to 12 s (bands at 320 k-points) on 16 vCPUs (AMD EPYC), summing to 33 s.", "BoltzTraP2, band interpolation and Boltzmann transport, 3 runs (7 atoms): from 4 s (3 bands, 75 irreducible k-points) to 5 s (3 bands, 405 irreducible k-points) on 4 vCPUs (AMD EPYC), summing to 14 s.", "Together these used 12 vCPU-minutes."]}}